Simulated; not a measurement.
{"formula": "RbZnBP2O8", "space_group": "P-1", "property": "relaxed structure and formation energy", "method": {"name": "r²SCAN", "program": "dft", "known_error": "On oxides and halides in our tests, it missed measured formation enthalpies by 0.07 eV per atom and volumes by 1% on average. Its competing phases and elements may have used any of our builds. Put on one zero, their energies agreed within 0.13 meV per atom in nine of ten, but about one magnetic run in fifty ended in another state."}, "notes": ["A learned potential took the relaxation's first steps, and DFT finished it. No distortion of lower symmetry was looked for, except any that an order of spins or orbitals brings, so the crystal may be unstable against one.", "The hull is built from a list of measured and predicted phases of these elements, in the same method. Most of those were relaxed by a learned potential and then loosely by DFT, which in a few left the potential's cell as it was.", "A label such as P1 counts that element's sites, in the structure's order.", "Our list of phases has no other structure of this formula, so none was compared.", "The gap in r²SCAN is typically 20 to 30% too narrow, by our tests."], "values": {"formation_energy_eV_per_atom": -2.412, "energy_above_hull_meV_per_atom": 0, "cohesive_energy_eV_per_atom": 5.33, "band_gap_eV": 5.75, "gap_is_direct": false, "least_direct_gap_eV": 5.82, "density_g_per_cm3": 3.3, "volume_Å3_per_atom": 13.6, "magnetic_order": "none", "dimensions_of_bonding": 3, "is_polar": false, "nearest_neighbours_Å": {"B–O": 1.46, "P–O": 1.51, "Zn–O": 1.92, "Rb–O": 2.94}, "neighbours": {"Rb": "9 O at 2.94 to 3.40 Å [3 more O at 3.76 to 3.85 Å]", "Zn": "4 O (1 at 1.92, 2 at 1.94 and 1 at 1.95 Å) [ZnO₄ tetrahedron, angles 105 to 118°]", "B": "4 O (3 at 1.46 and 1 at 1.48 Å)", "P1 and P2": "4 O at 1.51 to 1.57 Å", "O1": "1 B at 1.48 Å and 1 P at 1.56 Å (B–O–P 127°)", "O2 and O7": "1 P at 1.52 to 1.53 Å, 1 Zn at 1.94 Å (P–O–Zn 120 to 122°) and 2 Rb at 2.94 to 3.23 Å", "O3 and O5": "1 B at 1.46 Å, 1 P at 1.55 to 1.56 Å (B–O–P 134 to 136°) and 1 Rb at 3.02 to 3.03 Å", "O4 and O8": "1 P at 1.51 Å, 1 Zn at 1.92 to 1.95 Å (P–O–Zn 127 to 128°) and 1 Rb at 3.14 to 3.36 Å", "O6": "1 B at 1.46 Å, 1 P at 1.57 Å (B–O–P 128°) and 1 Rb at 3.40 Å"}, "shortest_distances_of_other_pairs_Å": {"Rb–P": 3.52, "Rb–Zn": 3.61}, "lowest_mixture_of_other_formulas": [{"formula": "RbZnPO4", "space_group": "P2_1", "share_of_atoms": 0.538, "formation_energy_eV_per_atom": -2.313, "structure_is_from": "the Materials Project"}, {"formula": "BPO4", "space_group": "I-4", "share_of_atoms": 0.462, "formation_energy_eV_per_atom": -2.48, "structure_is_from": "the Materials Project"}], "energy_above_that_mixture_meV_per_atom": -22}, "measured": ["Measured at an unlisted temperature: a = 7.439 Å, b = 7.639 Å, c = 7.861 Å, α = 118.82°, β = 101.73° and γ = 103.51° (Angew. Chem. Int. ed. 38, 3642, 1999; COD 1511292). The relaxed volume is 0.1% larger. In the measured cell, the relaxed fractional coordinates put every atom within 0.05 Å of its measured place.", "Measured: density 3.304 g/cm³ (triclinic, calculated from X-ray cell).", "Measured: volume 13.59 Å³/atom (diffraction)."], "structure": {"cell": {"a": 7.46, "b": 7.632, "c": 7.855, "alpha": 118.78, "beta": 101.7, "gamma": 103.62}, "sites": [["Rb", "2i", 0.229, 0.3367, 0.0852], ["Zn", "2i", 0.3016, 0.7058, 0.7585], ["B", "2i", 0.2016, 0.9251, 0.4314], ["P", "2i", 0.0499, 0.2211, 0.4158], ["P", "2i", 0.465, 0.8877, 0.2234], ["O", "2i", 0.0519, 0.7515, 0.4225], ["O", "2i", 0.0935, 0.818, 0.7797], ["O", "2i", 0.095, 0.0127, 0.3353], ["O", "2i", 0.2379, 0.4206, 0.5201], ["O", "2i", 0.3036, 0.8139, 0.3005], ["O", "2i", 0.3356, 0.0967, 0.6467], ["O", "2i", 0.4118, 0.6993, 0.0009], ["O", "2i", 0.4808, 0.1006, 0.2484]], "relaxed_in": "r²SCAN", "before_relaxation": {"source": "a measured one from the Crystallography Open Database", "space_group": "P-1", "cell": {"a": 7.439, "b": 7.639, "c": 7.861, "alpha": 118.82, "beta": 101.73, "gamma": 103.51}, "sites": [["Rb", "2i", 0.2244, 0.3387, 0.0826], ["Zn", "2i", 0.3036, 0.7053, 0.758], ["B", "2i", 0.2015, 0.9245, 0.4299], ["P", "2i", 0.0508, 0.2218, 0.4172], ["P", "2i", 0.4651, 0.8879, 0.2237], ["O", "2i", 0.0513, 0.7519, 0.4216], ["O", "2i", 0.0918, 0.814, 0.7758], ["O", "2i", 0.0939, 0.0129, 0.335], ["O", "2i", 0.2396, 0.419, 0.5221], ["O", "2i", 0.3015, 0.8133, 0.2979], ["O", "2i", 0.336, 0.096, 0.6447], ["O", "2i", 0.4146, 0.7018, 0.0024], ["O", "2i", 0.4805, 0.0991, 0.2494]]}}, "notes_on_the_results": {"notes": ["Through its 4 O, Zn shares corners with 4 P. Through its 4 O, B shares corners with 4 P. Through its 4 O, each P shares corners with 2 Zn and 2 B. That count leaves out Rb.", "The formation energy is relative to bcc Rb, hcp Zn, α-rhombohedral B, black P (measured enthalpies usually start from red P or else from white P, which lies higher) and O₂ molecules.", "The relaxed crystal is itself among the listed phases, one from the Materials Project, and the Materials Project or the COD lists a sample in its space group.", "No moments survive from a start with parallel spins.", "The band gap is indirect, from a point near k = (0, 0.17, −0.47) to Γ. The least direct gap lies at Γ. Here k is in the reciprocal axes of the conventional cell."]}, "run_times": {"relaxation_and_ground_state": ["The learned potential PET-MAD, first guess at the structure, which DFT may not use (26 atoms): 25 s on 4 vCPUs (Intel Xeon).", "r²SCAN single point, 2 runs (26 atoms): 9 s (3×3×3 k-mesh, spin-polarised) and 13 s (5×5×5 k-mesh) on 16 vCPUs (AMD EPYC).", "r²SCAN relaxation (26 atoms, 3×3×3 k-mesh, 6 steps): 13 s on 16 vCPUs (AMD EPYC).", "r²SCAN single point with band energies, 2 runs (26 atoms, 3×3×3 k-mesh): 11 s (bands at 22 k-points) and 24 s (bands at 125 k-points) on 16 vCPUs (AMD EPYC).", "Together these used 20 vCPU-minutes."]}}